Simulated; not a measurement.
{"formula": "Ag2HgSiSe2S2", "space_group": "Fmm2", "property": "phonon spectrum", "method": {"name": "harmonic phonons by finite displacements in r²SCAN", "program": "The DFT code for the forces and phonopy 4.13 for the interpolation, with our own scripts for the force constants and sums", "known_error": "In our tests of r²SCAN on insulators without moments, the highest optical frequency at Γ, without any longitudinal shift, was typically 1.3% from the measured one (91 crystals) and the entropy at 298 K 1.2% (62), with nine in ten within about 6 and 4%, but one soft polar mode was 30% too low."}, "notes": ["The force constants are from frozen waves at 5 distinct wavevectors, on a superlattice that is at least 11 Å across.", "The LO–TO splitting is from Born charges and ε∞ found by perturbation theory with r²SCAN.", "The optical frequencies at Γ are without the shift of the longitudinal modes.", "The sums over the modes are given whether or not the crystal survives to each temperature, and leave out anharmonicity and thermal expansion.", "An instability between the calculated wavevectors could be missed, as could a weak one to a uniform strain.", "The Debye temperature is that of a Debye spectrum with the same mean frequency, and can lie far from the usual one, which rests on the sound waves.", "Wavevectors q are in the reciprocal axes of the conventional cell.", "The values leave out spin–orbit coupling.", "The remaining notes are on the crystal's structure and ground state.", "r²SCAN puts Cu's and Ag's filled d levels too high, so such a compound's gap is typically 0.6 to 1.1 eV too narrow, and can close."], "caution": "Some of these results are doubtful; see the notes after them.", "values": {"has_imaginary_modes": null, "highest_frequency_cm-1": 511, "optical_frequencies_at_gamma_cm-1": [11, 24, 41, 44, 62, 65, 105, 125, 125, 156, 165, 167, 180, 233, 237, 238, 262, 302, 369, 467, 480], "highest_longitudinal_frequency_at_gamma_cm-1": 511, "frequencies_at_zone_boundary_cm-1": {"q = (0, 1, 0)": [14, 25, 28, 31, 40, 48, 50, 66, 86, 131, 134, 135, 149, 159, 162, 180, 224, 225, 237, 266, 305, 380, 482, 498], "q = (0, 0, 1)": [16, 19, 21, 28, 33, 36, 58, 67, 90, 120, 122, 138, 162, 163, 165, 179, 225, 235, 236, 259, 302, 376, 480, 485], "q = (1/2, 1/2, 1/2)": [20, 27, 29, 34, 38, 56, 61, 64, 86, 122, 127, 135, 143, 151, 166, 190, 224, 241, 247, 253, 299, 385, 461, 496], "q = (1, 0, 0)": [22, 27, 28, 29, 36, 49, 53, 59, 86, 132, 134, 137, 143, 157, 162, 172, 230, 230, 244, 266, 302, 388, 485, 487]}, "dispersion_cm-1": {"(ζ, 0, 0)": {"ζ = 0": [0, 0, 0, 16, 24, 41, 44, 62, 67, 125, 125, 127, 156, 167, 170, 180, 236, 237, 238, 262, 302, 369, 467, 511], "ζ = 1/4*": [11, 20, 21, 25, 33, 39, 42, 61, 69, 121, 129, 129, 152, 163, 167, 181, 230, 237, 244, 264, 303, 372, 463, 508], "ζ = 1/2*": [16, 26, 29, 33, 36, 47, 53, 57, 77, 120, 127, 136, 145, 158, 165, 179, 229, 235, 248, 265, 303, 379, 462, 502], "ζ = 3/4*": [18, 28, 29, 35, 36, 50, 52, 61, 84, 128, 132, 136, 142, 157, 163, 174, 229, 231, 246, 266, 302, 386, 474, 494], "ζ = 1": [22, 27, 28, 29, 36, 49, 53, 59, 86, 132, 134, 137, 143, 157, 162, 172, 230, 230, 244, 266, 302, 388, 485, 487]}, "(0, ζ, 0)": {"ζ = 0": [0, 0, 0, 11, 26, 41, 44, 62, 65, 105, 125, 139, 156, 165, 170, 180, 233, 237, 241, 262, 302, 391, 467, 480], "ζ = 1/4*": [11, 14, 24, 31, 37, 40, 51, 64, 64, 108, 128, 135, 156, 158, 164, 189, 231, 236, 245, 257, 301, 391, 469, 483], "ζ = 1/2*": [16, 20, 32, 40, 40, 53, 59, 64, 74, 117, 126, 135, 151, 156, 161, 192, 228, 236, 245, 253, 300, 388, 474, 489], "ζ = 3/4*": [17, 24, 30, 40, 40, 51, 52, 66, 83, 128, 130, 134, 153, 155, 159, 187, 224, 232, 237, 262, 303, 383, 480, 496], "ζ = 1": [14, 25, 28, 31, 40, 48, 50, 66, 86, 131, 134, 135, 149, 159, 162, 180, 224, 225, 237, 266, 305, 380, 482, 498]}, "(0, 0, ζ)": {"ζ = 0": [0, 0, 0, 11, 24, 41, 46, 62, 65, 105, 125, 136, 156, 165, 167, 181, 233, 238, 240, 262, 303, 369, 480, 481], "ζ = 1/4": [11, 12, 13, 23, 25, 39, 48, 61, 65, 107, 127, 135, 157, 165, 166, 180, 232, 238, 240, 262, 303, 370, 481, 481], "ζ = 1/2*": [8, 17, 23, 29, 32, 34, 59, 62, 66, 114, 131, 132, 159, 165, 165, 180, 229, 237, 238, 261, 302, 373, 481, 483], "ζ = 3/4*": [14, 20, 24, 27, 32, 36, 58, 67, 80, 120, 124, 136, 162, 164, 165, 180, 226, 236, 236, 260, 302, 375, 480, 485], "ζ = 1": [16, 19, 21, 28, 33, 36, 58, 67, 90, 120, 122, 138, 162, 163, 165, 179, 225, 235, 236, 259, 302, 376, 480, 485]}}, "density_of_states": {"bin_width_cm-1": 40, "percent_of_modes": [21, 14, 5, 19, 9, 8, 8, 4, 0, 4, 0, 4, 4]}, "mean_frequency_cm-1": 168, "mean_frequency_by_element_cm-1": {"Ag": 69, "Hg": 52, "Si": 359, "Se": 150, "S": 249}, "debye_temperature_of_the_mean_frequency_K": 323, "widest_gap_cm-1": 70, "branch_groups": [{"branches": 9, "range_cm-1": [0, 90], "kinetic_energy_percent": {"Ag": 54, "Hg": 29, "Se": 11}}, {"branches": 7, "range_cm-1": [105, 193], "kinetic_energy_percent": {"Se": 61, "S": 14, "Ag": 13}}, {"branches": 4, "range_cm-1": [222, 266], "kinetic_energy_percent": {"S": 83}}, {"branches": 1, "range_cm-1": [297, 305], "kinetic_energy_percent": {"S": 58, "Se": 23, "Si": 19}}, {"branches": 1, "range_cm-1": [369, 391], "kinetic_energy_percent": {"Si": 83, "Se": 14}}, {"branches": 2, "range_cm-1": [461, 511], "kinetic_energy_percent": {"Si": 62, "S": 36}}], "zero_point_energy_meV_per_atom": 31.3, "vibrational_free_energy_meV_per_atom": {"50 K": 29, "100 K": 22, "200 K": -5, "298 K": -42, "600 K": -199, "1000 K": -465}, "vibrational_entropy_J_per_K_mol_atoms": {"50 K": 9.7, "100 K": 18.8, "200 K": 31.9, "298 K": 40.8, "600 K": 57.5, "1000 K": 70.0}, "isochoric_heat_capacity_J_per_K_mol_atoms": {"50 K": 10.3, "100 K": 16.2, "200 K": 21.2, "298 K": 23.0, "600 K": 24.4, "1000 K": 24.7}, "isochoric_specific_heat_at_298_K_J_per_g_K": 0.276, "mean_on_site_force_constant_N_per_m": {"Ag": 47, "Hg": 58, "Si": 245, "Se": 129, "S": 139}, "rms_displacement_along_one_axis_at_298_K_Å": null, "rms_displacement_along_one_axis_at_0_K_Å": null, "rms_displacement_by_axis_at_298_K_Å": null}, "structure": {"cell": {"a": 8.013, "b": 8.198, "c": 11.757}, "sites": [["Ag", "8b", 0.25, 0.25, 0], ["Hg", "4a", 0, 0, 0.2456], ["Si", "4a", 0, 0, 0.7285], ["Se", "8c", 0, 0.2166, 0.8525], ["S", "8d", 0.2166, 0, 0.6229]], "relaxed_in": "r²SCAN", "starting_structure": "a calculated one from the Open Quantum Materials Database"}, "ground_state": {"method": "r²SCAN", "program": "dft", "energy_above_hull_meV_per_atom": 41, "magnetic_order": "none"}, "notes_on_the_results": {"notes": ["No mode is imaginary at the wavevectors that were calculated. Between them the interpolation dips to 4i cm⁻¹ in a few modes, which is probably its own error. Calculated directly at q = (0, 0, 1/4), where it gave 4i, the lowest mode is 11 cm⁻¹.", "The zone's boundary is listed only where a wave doubles the cell. The softest mode there has 76% of its kinetic energy on Ag and 20% on Se. Ag moves furthest.", "The displacements are unsettled and may be far off, and the sums at 50 to 200 K are less sure than the rest, since they rest on the longest waves, which the interpolation makes too soft.", "A mode at Γ or on the zone's boundary is too soft, beside the calculation's noise, to be sure of its frequency or that it's real.", "The dispersion's lines are in the reciprocal axes of the conventional cell, and run from Γ up to the wave that doubles the primitive cell. A point with * is interpolated, which is least sure for the lowest branches, and can make a real mode imaginary. At ζ = 0 the longitudinal modes have their shift for that direction. Here the interpolation may well make the lowest modes too soft."]}, "run_times": {"this_property": ["r²SCAN single point, 2 runs (8 atoms): 31 s (288 k-points) and 50 s (392 k-points) on 4 vCPUs (AMD EPYC).", "r²SCAN single point, 69 runs: from 15 s (8 atoms, 288 k-points) to 4.0 min (64 atoms, 49 k-points) on 16 vCPUs, summing to 58 min.", "r²SCAN DFPT permittivity and Born charges with their ground state (8 atoms, 200 k-points, further k-points of its own for the field's response): 72 s on 16 vCPUs (AMD EPYC).", "phonopy, phonon spectrum and thermal properties from given force constants (8 atoms): 2 s on 4 vCPUs (Intel Xeon).", "phonopy, phonon density of states from given force constants (8 atoms): 2 s on 4 vCPUs (Intel Xeon).", "phonopy, phonon dispersion from given force constants (8 atoms): 1 s on 4 vCPUs (Intel Xeon).", "Together these used 16 vCPU-hours."]}}